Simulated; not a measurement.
{"formula": "CsFeO2", "space_group": "Fd-3m", "property": "Bader charges", "method": {"name": "r²SCAN+U (U = 2.5 eV on Fe), with Bader's analysis of the density", "program": "our DFT code", "known_error": "In our tests on over 100 crystals, our DFT code's and VASP's mean charges of an element differed by 0.01 e in the median, and by about 0.3 e at most, in perchlorates, where our DFT code's match a calculation with all the electrons."}, "notes": ["A Bader charge is not an oxidation state: in a salt it's usually smaller, and in an alloy it also counts how the atoms share the space.", "Our own script averages the atoms' charges, and gives any maximum of the density on a bond between two like atoms of a non-metal or metalloid to those atoms.", "The remaining notes are on the crystal's structure and ground state.", "A real form can lie above another if it is made at high pressure or temperature. DFT can also misrank two forms, as r²SCAN puts rutile above anatase, and hcp Co above bcc.", "In our tests on oxides, the gap in r²SCAN with a U missed measured ones by 0.5 eV on average, and was about as often too wide as too narrow.", "r²SCAN+U can choose the wrong magnetic order, or give one to a crystal that really has none."], "values": {"mean_charges_e": {"Cs": 0.86, "Fe": 1.77, "O": -1.31}, "mean_basin_volumes_Å3": {"Cs": 33.5, "Fe": 9.3, "O": 17.5}}, "structure": {"origin_choice": 2, "cell": {"a": 8.538}, "sites": [["Cs", "8a", 0.125, 0.125, 0.125], ["Fe", "8b", 0.375, 0.375, 0.375], ["O", "16d", 0.5, 0.5, 0.5]], "relaxed_in": "r²SCAN+U (U = 2.5 eV on Fe)", "starting_structure": "a calculated one from the Materials Project"}, "ground_state": {"method": "r²SCAN+U", "program": "our DFT code", "energy_above_hull_meV_per_atom": 23, "magnetic_order": "antiferromagnetic"}, "notes_on_the_results": {"notes": ["The remaining notes are on the crystal's structure and ground state.", "The crystal lies 23 meV per atom above another structure of this formula, one from the Materials Project in space group Pbca."]}, "run_times": {"this_property": ["Our DFT code, r²SCAN+U single point with Bader charges (8 atoms, 6×6×6 k-mesh, spin-polarised): 18 s on 4 vCPUs (AMD EPYC)."]}}